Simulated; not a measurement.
{"formula": "CuSeS", "space_group": "P2_13", "property": "Bader charges", "method": {"name": "r²SCAN, with Bader's analysis of the density", "program": "our DFT code", "known_error": "In our tests on over 100 crystals, our DFT code's and VASP's mean charges of an element differed by 0.01 e in the median, and by about 0.3 e at most, in perchlorates, where our DFT code's match a calculation with all the electrons."}, "notes": ["A Bader charge is not an oxidation state: in a salt it's usually smaller, and in an alloy it also counts how the atoms share the space.", "Our own script averages the atoms' charges, and gives any maximum of the density on a bond between two like atoms of a non-metal or metalloid to those atoms.", "Electrons between the atoms, as in an electride, count as an atom's unless the density has a maximum there."], "values": {"mean_charges_e": {"Cu": 0.61, "Se": -0.11, "S": -0.5}, "mean_basin_volumes_Å3": {"Cu": 11.6, "Se": 21.5, "S": 19.8}}, "structure": {"cell": {"a": 5.962}, "sites": [["Cu", "4a", 0.0122, 0.0122, 0.0122], ["Se", "4a", 0.3916, 0.3916, 0.3916], ["S", "4a", 0.6032, 0.6032, 0.6032]], "relaxed_in": "r²SCAN", "starting_structure": "a calculated one from the Alexandria database"}, "ground_state": {"method": "r²SCAN", "program": "our DFT code", "energy_above_hull_meV_per_atom": 58, "magnetic_order": "none"}, "run_times": {"this_property": ["Our DFT code, r²SCAN single point with Bader charges (12 atoms, 432 k-points): 40 s on 4 vCPUs (Intel Xeon)."]}}